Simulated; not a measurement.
{"property": "hyperfine couplings of a paramagnetic defect, as ESR and ENDOR would see them", "host": "zinc-blende InP", "formula": "InP", "defect": "Mo on a site of In", "symbol": "Mo_In", "charge": 1, "spin_S": "1", "method": "Every coupling is calculated by DFT, and not measured, in the plane-wave PAW program VASP 6.6.1 (a patched build), with the tensors as in Szász, Hornos, Marsman and Gali (Phys. Rev. B 88, 075202). Each is under its method's name: the screened hybrid HSE06; DD-PBE0, an unscreened hybrid with a share of 1/ε∞ = 0.103 of exact exchange (with ε∞ from r²SCAN in our DFT code); the meta-GGA r²SCAN; or the GGA PBEsol. With less exact exchange a trapped carrier tends to spread further. The cell has 216 sites, on r²SCAN's lattice from our DFT code, with one mean-value k-point, a cutoff of 400 eV and the PAW files In, Mo_sv_GW and P_GW. The starting structure and the spin came from an earlier search over sites, shapes and spins, in r²SCAN and HSE06 in our DFT code. HSE06 relaxed it at that spin, aiming at forces under 0.05 eV/Å. Each method was then made self-consistent at that one structure and spin, from HSE06's orbitals. To show the one k-point's error, which is probably smaller in the hybrids, PBEsol was also run on a 2×2×2 Monkhorst–Pack mesh. The contact term includes VASP's perturbative term for the core's polarisation at Mo, which VASP finds with a GGA's potential in every method. It leaves out the frozen core's polarisation at In and P. No quadrupole coupling is given for In, as the field gradient there depends too much on the PAW file or on spin–orbit coupling. No zero-field splitting is given, since this method can't give one for spins on heavier atoms or on separate anions. The calculation is scalar-relativistic, with no spin–orbit coupling, and so has no g shift and no orbital term. It has no vibrations either. Nuclear spins, moments and abundances are from EasySpin's table, after Stone (IAEA INDC(NDS)-0658 and 0650).", "lab_check": "For transition-metal guests' own nuclei, the method missed its check against 28 measured couplings: HSE06's median error in a coupling's size was 39%, with 8 within 30%. DD-PBE0's was 39%, r²SCAN's 51% and PBEsol's 48%. Even the 16 d³ and d⁵ ions of V to Fe, which have little orbital moment, were all too small in size in HSE06, by 30 to 57%. The 5 d⁷ and d⁸ ions of Co, Ni and Cu, whose orbital term is left out, were all too large, by 15 to 216%. For nuclei other than transition-metal guests' own, the method passed its check against 73 measured couplings of 45 centres: HSE06's median error in a coupling's size was 7%, with 65 within 30%. DD-PBE0's was 7%, r²SCAN's 10% and PBEsol's 19%. HSE06's median error in 16 measured quadrupole couplings' sizes was 8%, and 58 of 71 centres had the point group of their source's model. Signs weren't checked, and many of the measured values were read from abstracts or from others' tables. Another 8 measured centres have no finished calculation.", "known_error": "In tests in HSE06 on a few centres, the largest coupling of the atom with the most spin changed by up to 7% in a cell twice as large (5 centres, in SiC, AlN, Si₃N₄ and HfO₂), by up to 3% with a higher cutoff and finer grids (9 centres), and by under 1% when relaxed further (10). In the first two of those tests, weaker couplings changed by up to 11% and 6%. All of those were at the Γ point. For five more centres in smaller cells of InGaZnO₄, In₂O₃ and ZnO, three of them at a mean-value point, the higher cutoff and finer grids changed none by over 4%. In narrower gaps the spin reaches further, and the errors are larger: for Se⁺ in Si, in PBEsol, 512 sites on a mesh changed the nearest Si's coupling by about 20%, and a weaker one by over a factor of two. Each PAW file was tested on a few small radicals or free ions, against all-electron X2C in PySCF in the same functional, with the coupling's operator by our own code. Each isotope below has VASP's error in a for the worst test with s-like spin, and for the worst with pure p or d spin, whose a comes from polarisation alone, where there was such a test. Those errors are percentages of the all-electron HSE06 value, and a positive one lies on the side away from zero. With p or d spin, much of r²SCAN's and PBEsol's difference from HSE06 in a is this error in the core's treatment, so b and the atoms' spins compare the functionals more fairly. The field gradients weren't tested in that way. Quadrupole couplings of B, Zn, Ga, Ge and In may be somewhat off. Searching 47 defects again, with three times the random moves, found a state that was over 0.1 eV lower at 5 of their 154 stable charges (3%), all in oxides.", "definitions": "Couplings are for H = S·A·I, with the state's whole spin S, and include the sign of the isotope's magnetic moment. The isotropic part a is the contact term. The axial part b is half of the dipolar principal value of largest size, so an axial tensor has a + 2b along its axis and a − b across it. At g = 2, 28.0 MHz splits a line by 1 mT. Vzz is the electric field gradient's principal value of largest size, and η is |Vxx − Vyy|/|Vzz|. In the methods other than HSE06, b and Vzz are from the principal values whose axes lie nearest to HSE06's. An atom's spin is the net spin, in electrons, of all the space that is nearer to it than to any other atom, so a vacancy's is shared among its neighbours. The parts by angular momentum are those within its PAW sphere, which misses much of a diffuse orbital and can take in some of a neighbour's. Places are in Å from the defect's middle. They and the axes are in the Cartesian frame of the primitive cell below. A small v is a vacancy.", "notes": ["Spin lies in the d shell of Mo. Except in high-spin d⁵ and octahedral d³, the missing orbital term can change its couplings by up to a factor of three, or even their sign."], "structure_in_HSE06": {"in_words": "One Mo lies on a 4-fold site of In, with 4 P at 2.39 Å.", "atoms_as_element_x_y_z_spin": ["Mo 0.00 0.00 0.00 1.69", "P -1.38 1.38 -1.38 -0.01", "P 1.38 1.39 1.38 -0.01", "P -1.39 -1.38 1.38 -0.01", "P 1.38 -1.38 -1.39 -0.01"]}, "spin_on_all_atoms_by_element": {"HSE06": {"In": 0.26, "Mo": 1.69, "P": 0.06}, "DD-PBE0": {"In": 0.28, "Mo": 1.55, "P": 0.17}, "r²SCAN": {"In": 0.28, "Mo": 1.57, "P": 0.15}, "PBEsol": {"In": 0.31, "Mo": 1.4, "P": 0.29}, "PBEsol on the mesh": {"In": 0.32, "Mo": 1.4, "P": 0.29}}, "isotopes": {"⁹⁵Mo": {"I": "5/2", "γ/2π_MHz/T": -2.788, "Q_barn": -0.022, "natural_abundance_percent": 15.92, "tests_on_radicals": {"with pure d spin": {"all_electron_a_in_HSE06_MHz": 182, "VASP's_error_percent": {"HSE06": -7, "r²SCAN": -14, "PBEsol": -7}}}}, "¹¹⁵In": {"I": "9/2", "γ/2π_MHz/T": 9.386, "Q_barn": 0.77, "natural_abundance_percent": 95.71, "tests_on_radicals": {"with s-like spin": {"all_electron_a_in_HSE06_MHz": 3007, "VASP's_error_percent": {"HSE06": -1, "r²SCAN": 1, "PBEsol": 4}}, "with pure p spin": {"all_electron_a_in_HSE06_MHz": -489, "VASP's_error_percent": {"HSE06": 8, "r²SCAN": 53, "PBEsol": 2}}, "VASP's_error_in_b_in_HSE06_percent": 2}}, "³¹P": {"I": "1/2", "γ/2π_MHz/T": 17.251, "natural_abundance_percent": 100.0, "tests_on_radicals": {"with s-like spin": {"all_electron_a_in_HSE06_MHz": 1159, "VASP's_error_percent": {"HSE06": 2, "r²SCAN": -4, "PBEsol": 3}}, "with pure p spin": {"all_electron_a_in_HSE06_MHz": 131, "VASP's_error_percent": {"HSE06": 14, "r²SCAN": -21, "PBEsol": 31}}, "VASP's_error_in_b_in_HSE06_percent": -1}}}, "about_the_shells": "No symmetry was imposed on the runs. The approximate point group has those of the crystal's operations that keep the nearby atoms within 0.07 Å (0.2 Å in a flexible network, if its bonds match), and the main spins and their couplings within 15%, in HSE06 or on a mesh if one was run. Spins and tensors are averaged over it, since the supercell and its k-point often have less symmetry than the defect. Where they split like nuclei by more than that, the group found is too low. A shell is the nuclei of one element that lie about as far from the defect's middle and whose principal values match within about 5% of the largest, by symmetry or by chance. Its values are their mean, and its place, neighbours and axis are those of one of them. Only the defect's own atoms, those with the most spin and the most strongly coupled are given, and none that lies nearly as close to the defect's image in the next cell. The values are for one frozen structure, whose spin can be gathered on fewer atoms than ESR finds. A real centre that hops or tunnels between like distortions shows their average, and one on another of the host's sites may differ.", "approximate_point_group": "Td", "shells": [{"nucleus": "⁹⁵Mo", "count": 1, "role": "the defect's own and the one with the most spin in HSE06", "place_Å": "0.00 0.00 0.00", "neighbours": "4 P at 2.39 Å", "spin_on_each_atom": {"HSE06": 1.685, "DD-PBE0": 1.552, "r²SCAN": 1.569, "PBEsol": 1.396, "PBEsol on the mesh": 1.396}, "spin_in_its_sphere_in_HSE06": {"s": 0.01, "p": -0.005, "d": 1.337}, "isotropic_a_MHz": {"r²SCAN": 30.3}, "core's_part_of_a_in_HSE06_MHz": 14.5, "axial_b_MHz": {"HSE06": 0.0, "DD-PBE0": 0.0, "r²SCAN": 0.0, "PBEsol": 0.0, "PBEsol on the mesh": 0.0}, "principal_values_in_HSE06_MHz": [43.9, 43.9, 43.9], "quadrupole_coupling_eQVzz/h_MHz": {"HSE06": 0.0, "DD-PBE0": 0.0, "r²SCAN": 0.0, "PBEsol": 0.0, "PBEsol on the mesh": 0.0}}, {"nucleus": "¹¹⁵In", "count": 12, "place_Å": "2.94 0.03 -2.95", "from_the_nearest_atom_with_the_most_spin_Å": 4.16, "neighbours": "4 P at 2.55 to 2.62 Å", "spin_on_each_atom": {"HSE06": 0.019, "DD-PBE0": 0.021, "r²SCAN": 0.021, "PBEsol": 0.022, "PBEsol on the mesh": 0.022}, "spin_in_its_sphere_in_HSE06": {"s": 0.006, "p": 0.016}, "isotropic_a_MHz": {"HSE06": 73.4, "DD-PBE0": 80.0, "r²SCAN": 82.9, "PBEsol": 91.2, "PBEsol on the mesh": 91.1}, "axial_b_MHz": {"HSE06": 4.72, "DD-PBE0": 4.98, "r²SCAN": 5.25, "PBEsol": 5.12, "PBEsol on the mesh": 5.12}, "principal_values_in_HSE06_MHz": [82.9, 68.7, 68.7], "axis_of_b_in_HSE06": "-0.59 -0.55 0.59"}, {"nucleus": "³¹P", "count": 4, "place_Å": "-1.39 -1.38 1.38", "from_the_nearest_atom_with_the_most_spin_Å": 2.39, "neighbours": "1 Mo at 2.39 Å and 3 In at 2.62 Å", "spin_on_each_atom": {"HSE06": -0.009, "DD-PBE0": 0.009, "r²SCAN": 0.003, "PBEsol": 0.027, "PBEsol on the mesh": 0.027}, "spin_in_its_sphere_in_HSE06": {"s": -0.005, "p": -0.036, "d": 0.012}, "isotropic_a_MHz": {"HSE06": -47.4, "DD-PBE0": -37.9, "r²SCAN": -37.9, "PBEsol": -31.5, "PBEsol on the mesh": -31.5}, "axial_b_MHz": {"HSE06": -5.48, "DD-PBE0": -4.51, "r²SCAN": -3.94, "PBEsol": -3.87, "PBEsol on the mesh": -3.87}, "principal_values_in_HSE06_MHz": [-58.3, -41.9, -41.9], "axis_of_b_in_HSE06": "-0.58 -0.58 0.58"}, {"nucleus": "³¹P", "count": 12, "place_Å": "4.43 -1.47 1.47", "from_the_nearest_atom_with_the_most_spin_Å": 4.9, "neighbours": "4 In at 2.55 to 2.56 Å", "spin_on_each_atom": {"HSE06": 0.005, "DD-PBE0": 0.006, "r²SCAN": 0.007, "PBEsol": 0.008, "PBEsol on the mesh": 0.008}, "spin_in_its_sphere_in_HSE06": {"p": 0.002}, "isotropic_a_MHz": {"HSE06": 4.52, "DD-PBE0": 4.86, "r²SCAN": 5.43, "PBEsol": 5.56, "PBEsol on the mesh": 5.58}, "axial_b_MHz": {"HSE06": -0.53, "DD-PBE0": -0.61, "r²SCAN": -0.6, "PBEsol": -0.69, "PBEsol on the mesh": -0.7}, "principal_values_in_HSE06_MHz": [5.12, 4.97, 3.47], "axis_of_b_in_HSE06": "-0.27 -0.68 0.68"}, {"nucleus": "¹¹⁵In", "count": 12, "place_Å": "2.95 -2.95 5.91", "from_the_nearest_atom_with_the_most_spin_Å": 7.24, "neighbours": "4 P at 2.55 to 2.56 Å", "spin_on_each_atom": {"HSE06": 0.001, "DD-PBE0": 0.001, "r²SCAN": 0.001, "PBEsol": 0.001, "PBEsol on the mesh": 0.001}, "isotropic_a_MHz": {"HSE06": 3.42, "DD-PBE0": 3.98, "r²SCAN": 3.98, "PBEsol": 4.74, "PBEsol on the mesh": 4.73}, "axial_b_MHz": {"HSE06": 0.13, "DD-PBE0": 0.17, "r²SCAN": 0.15, "PBEsol": 0.22, "PBEsol on the mesh": 0.22}, "principal_values_in_HSE06_MHz": [3.69, 3.31, 3.27], "axis_of_b_in_HSE06": "0.56 -0.56 0.61"}, {"nucleus": "³¹P", "count": 12, "place_Å": "4.41 -1.47 -4.41", "from_the_nearest_atom_with_the_most_spin_Å": 6.41, "neighbours": "4 In at 2.56 to 2.57 Å", "spin_on_each_atom": {"HSE06": 0.002, "DD-PBE0": 0.003, "r²SCAN": 0.003, "PBEsol": 0.004, "PBEsol on the mesh": 0.004}, "isotropic_a_MHz": {"HSE06": 2.12, "DD-PBE0": 2.78, "r²SCAN": 3.1, "PBEsol": 3.77, "PBEsol on the mesh": 3.81}, "axial_b_MHz": {"HSE06": 0.3, "DD-PBE0": 0.49, "r²SCAN": 0.52, "PBEsol": 0.67, "PBEsol on the mesh": 0.67}, "principal_values_in_HSE06_MHz": [2.73, 1.88, 1.75], "axis_of_b_in_HSE06": "-0.70 0.16 0.70"}, {"nucleus": "¹¹⁵In", "count": 12, "place_Å": "5.89 -5.89 0.00", "from_the_nearest_atom_with_the_most_spin_Å": 8.33, "neighbours": "4 P at 2.56 to 2.57 Å", "spin_on_each_atom": {"HSE06": 0.001, "DD-PBE0": 0.001, "r²SCAN": 0.001, "PBEsol": 0.001, "PBEsol on the mesh": 0.001}, "isotropic_a_MHz": {"HSE06": 2.19, "DD-PBE0": 2.6, "r²SCAN": 2.69, "PBEsol": 3.29, "PBEsol on the mesh": 3.35}, "axial_b_MHz": {"HSE06": 0.15, "DD-PBE0": 0.21, "r²SCAN": 0.22, "PBEsol": 0.28, "PBEsol on the mesh": 0.28}, "principal_values_in_HSE06_MHz": [2.49, 2.04, 2.03], "axis_of_b_in_HSE06": "0.49 -0.49 0.72"}], "agreement_between_methods": {"about": "Each is against HSE06. The overlap is 1 − Σ|s − s′|/Σ(|s| + |s′|) over all atoms, and is 1 where their spins are the same. The counts and the mean are over the shells above that have a principal value of 5 MHz or more in HSE06, and the mean is of the changes' sizes, in the principal value whose axis lies nearest to that of HSE06's largest.", "DD-PBE0": {"overlap_of_the_atoms'_spins": 0.94, "shells_with_the_same_sign_of_a": "4 of 4", "same_strongest_shell": true, "mean_change_in_the_largest_principal_value_percent": 13}, "r²SCAN": {"overlap_of_the_atoms'_spins": 0.94, "shells_with_the_same_sign_of_a": "4 of 4", "same_strongest_shell": true, "mean_change_in_the_largest_principal_value_percent": 21}, "PBEsol": {"overlap_of_the_atoms'_spins": 0.86, "shells_with_the_same_sign_of_a": "4 of 4", "same_strongest_shell": true, "mean_change_in_the_largest_principal_value_percent": 29}}, "host_crystal": {"space_group": "F-43m", "primitive_cell_Å": ["2.9534 -2.9534 0.0000", "-2.9534 0.0000 -2.9533", "2.9534 2.9534 0.0000"], "supercell_matrix": [[-3, -6, -3], [-3, 0, 3], [-3, 0, -3]], "nearest_image_Å": 17.7}, "run_times": ["a rough start in PBEsol or PBEsol+U, an HSE06 relaxation, and the couplings in HSE06 and then in the three other methods, and in PBEsol on a mesh, in VASP (216 atoms): 51,180 s on 32 vCPUs (AMD EPYC)."]}